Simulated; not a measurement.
{"formula": "CsAsP2O8", "space_group": "R-3", "property": "band gap", "method": {"name": "HSE06, without phonons or spin–orbit coupling, but for the values that name the coupling", "program": "dft", "known_error": "In our tests on crystals other than halides to which it gave 4 to 6 eV, HSE06 missed 14 measured band gaps by 0.4 eV on average, nearly always too narrow, and 28 edges of absorption by as much, either way."}, "notes": ["HSE06's band edges were sought on its k-mesh, at points where the ground state's bands lie at or near their edges, and where its own levels pointed to a narrower gap. So a place that symmetry doesn't fix is usually taken from those bands, and is only rough.", "Coordinates of k are in the reciprocal axes of the conventional cell."], "values": {"band_gap_eV": 5.49, "gap_type": "indirect", "valence_top_at": "zone-boundary point k = (0, 0, 1.5)", "conduction_bottom_at": "Γ", "least_direct_gap_eV": 5.62, "least_direct_gap_at": "near k = (0, 0.02, 0.6)", "band_gap_with_spin_orbit_eV": 5.48}, "structure": {"cell": {"a": 4.66, "c": 27.909}, "sites": [["Cs", "3a", 0, 0, 0], ["As", "3b", 0, 0, 0.5], ["P", "6c", 0, 0, 0.2251], ["O", "6c", 0, 0, 0.2781], ["O", "18f", 0.0011, 0.3768, 0.8717]], "relaxed_in": "r²SCAN", "starting_structure": "a calculated one from the Alexandria database"}, "ground_state": {"method": "r²SCAN", "program": "dft", "energy_above_hull_meV_per_atom": 0, "band_gap_eV": 4.24, "magnetic_order": "none"}, "notes_on_the_results": {"notes": ["The gap with spin–orbit coupling is HSE06's, less the 0.01 eV that the coupling takes from the gap in r²SCAN on this structure."]}, "run_times": {"this_property": ["HSE06 single point with band energies (12 atoms, 32 k-points, bands at 3 k-points): 15 s on 16 vCPUs (Intel Xeon).", "r²SCAN+SOC single point with band energies (12 atoms, 50 k-points, with a search for the band edges over many further k-points): 15 s on 16 vCPUs (Intel Xeon).", "Together these used 8.0 vCPU-minutes.", "Of these, the runs added for a study of the band edges with spin–orbit coupling (methods run: r²SCAN+SOC) used 4.0 vCPU-minutes.", "A calculation may also rest on runs that weren't added for it."]}}